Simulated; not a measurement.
{"formula": "Ta7Nb", "space_group": "I4/mmm", "property": "optical response and colour of a metal", "method": {"name": "r²SCAN", "program": "dft", "known_error": "In our tests on 21 metals, its reflectance near 633 nm missed the measured one by 4 percentage points in the median, but by 19 to 28 in copper, TiN and AuAl₂, and in an earlier test by 38 in VN."}, "notes": ["The spectrum is that of independent particles, without local fields or spin–orbit coupling. The free electrons' damping isn't calculated, but taken as 0.1 eV. The transitions between bands are smeared by 0.1 eV, and their lifetimes, which would smooth peaks and dips, are left out.", "A reflectance is a flat surface's at normal incidence, and the colour is that of its mirror reflection in daylight. They and ε are means over polarisations. The film is free-standing and has that mean ε, and the sunlight is AM1.5G. The sphere is far smaller than the wavelength, and a value for a range is a mean over photon energy. The dip is the lowest clear local minimum from 390 to 750 nm, and its place is only rough.", "The lowest plasmon is taken as the first energy at which ε₁ rises through zero with an ε₂ under 2, or under 5 if that zero is sharp. The strongest peak of energy loss can lie far higher. Over 8 eV ε₁ often grazes zero, so the plasmon can be many eV wide, and another zero could have counted. Its energy hasn't been tested against measurement."], "values": {"unscreened_plasma_energy_of_free_electrons_eV": 7.99, "least_unscreened_plasma_energy_over_polarisations_eV": 7.61, "polarisation_of_plasmon_and_onset": "none, as they are those of the mean ε", "lowest_plasmon_eV": 21.7, "interband_onset_eV": null, "reflectance_percent": {"450 nm": 43, "550 nm": 36, "633 nm": 53, "650 nm": 59}, "permittivity_at_633_nm": {"ε1": -4.1, "ε2": 6.9}, "dip_in_reflectance": {"wavelength_nm": 550, "reflectance_percent": 36}, "interband_ε2": {"0.5 eV": 16, "0.75 eV": 6.9, "1 eV": 6.5, "1.25 eV": 7.6, "1.5 eV": 7.4, "2 eV": 6.2, "3 eV": 16, "5 eV": 16}, "plasmonic_quality_−ε1/ε2_at_633_nm": 0.6, "colour_CIELAB": {"L*": 69, "a*": 11, "b*": -4, "C*": 12}, "sunlight_absorbed_by_an_opaque_piece_percent": 32, "daylight_through_a_10_nm_film_percent": 44, "width_of_hyperbolic_range_eV": 0.0, "absorption_of_a_small_sphere_in_water_um2_per_um3": {"400 to 700 nm": 19, "700 to 1350 nm": 3.7}, "mean_interband_ε2_from_800_to_2500_nm": 7.8}, "structure": {"cell": {"a": 4.674, "c": 13.217}, "sites": [["Ta", "2a", 0, 0, 0], ["Ta", "4e", 0, 0, 0.2485], ["Ta", "8g", 0, 0.5, 0.1247], ["Nb", "2b", 0, 0, 0.5]], "relaxed_in": "r²SCAN", "starting_structure": "a calculated one from the Alexandria database"}, "ground_state": {"method": "r²SCAN", "program": "dft", "energy_above_hull_meV_per_atom": 9, "magnetic_order": "none"}, "notes_on_the_results": {"notes": ["The free electrons' plasma energy is 7.99 eV (8.2 across c and 7.6 along c). The mean ε₁ first rises through zero at 2.12 eV, but with an ε₂ of 7.7 that is too damped to count as a plasmon. The lowest zero that is sharp, or has little loss, is the plasmon at 21.70 eV.", "Up to 8 eV, the mean ε₂ of the transitions between bands has local peaks of 16 at 3.3 eV and 23 at 5.6 eV. It is already over 1 at 0.3 eV, the lowest energy that is looked at, so no onset is given. A clear window, in which it stays under 1 just above the plasmon, is looked for only where the plasmon lies under 5 eV.", "Between 0.5 and 5 eV, a small sphere of it in water absorbs with its most prominent peak at 1.98 eV, where its cross-section for each volume is 31 μm² per μm³ and ε is −3.7 + 6.8i for the polarisation that absorbs most. The sphere's plasmon needs ε₁ near −3.5 and a small ε₂."]}, "run_times": {"this_property": ["r²SCAN single point with independent-particle optics (8 atoms, 400 k-points, 200-point k-mesh for the optics, 138 bands, k·p interpolation between the k-points): 94 s on 4 vCPUs (AMD EPYC)."]}}